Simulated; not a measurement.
{"formula": "Lu6FeSb2", "space_group": "P-62m", "property": "surface energy and work function", "of": {"face": "(1 0 -1 0)", "termination": "Lu, with Sb at 0.41 Å beneath it as cut"}, "method": {"name": "r²SCAN on a slab", "program": "dft", "known_error": "In our r²SCAN tests on four faces of Fe and Ni, work functions were 0.25 to 1.0 eV too low, and Fe's mean surface energy matched measurement; other magnets' are untested."}, "notes": ["The slab was started in the crystal's magnetic order, and no other was tried at the face.", "The surface stress is rough: in our test on one face of a metal, it went from 0.8 to 1.9 N/m with the mesh and the thickness.", "The moments are sizes, for each element's outermost atoms, however deep those lie. Each is within a sphere whose radius is about 0.4 of its atom's shortest bond, so a change in that bond at the face changes the value by that alone.", "The cut breaks 18.4 Lu–Sb (3.11 to 3.20 Å) and 12.3 Lu–Lu (3.59 Å) bonds per nm², for the two new faces together.", "The slab is bare and stoichiometric. A learned potential (PET-OMat) chose its cut and starting positions, from which r²SCAN relaxed it. A reconstruction may have been missed, and no other thickness was tried.", "The values leave out spin–orbit coupling.", "The remaining notes are on the crystal's structure and ground state.", "r²SCAN can give a metal moments that are too large, or that the real one lacks, and can choose the wrong order."], "structure": {"cell": {"a": 7.979, "c": 4.09}, "sites": [["Lu", "3f", 0.3934, 0, 0], ["Lu", "3g", 0.7625, 0, 0.5], ["Fe", "1a", 0, 0, 0], ["Sb", "2d", "1/3", "2/3", 0.5]], "relaxed_in": "r²SCAN", "starting_structure": "a measured one from the Crystallography Open Database", "slab": {"atoms": 18, "thickness_A": 13.8, "surface_cell": {"a": 4.09, "b": 7.98, "gamma": 90.0}}}, "values": {"surface_energy_J_per_m2": 0.98, "work_function_eV": 3.2, "tensile_surface_stress_averaged_over_directions_N_per_m": 0.0, "outer_atoms_move_out_from_slab_middle_A": {"Lu": -0.2}, "moment_within_spheres_of_topmost_atoms_μB": {"Fe": 2.35}, "their_moment_within_spheres_in_the_crystal_μB": {"Fe": 2.41}}, "ground_state": {"method": "r²SCAN", "program": "dft", "energy_above_hull_meV_per_atom": 0, "magnetic_order": "ferromagnetic"}, "run_times": {"this_property": ["The learned potential PET-OMat, first guess at the structure, which DFT may not use (9 atoms): 10 s on 4 vCPUs (AMD EPYC).", "The learned potential PET-OMat, screening and relaxations of candidate slabs, 3 runs (at most 96 atoms): from 34 s (1 face) to 2.5 min (10 faces) on 16 vCPUs (Intel Xeon), summing to 3.9 min.", "r²SCAN relaxation in a fixed cell, 3 runs (spin-polarised, cell with vacuum): from 2.1 min (18 atoms, 45 k-points, 5 steps) to 7.0 min (27 atoms, 27 k-points, 5 steps) on 16 vCPUs (Intel Xeon), summing to 14 min.", "r²SCAN single point, 6 runs (spin-polarised): from 46 s (9 atoms, 784 k-points) to 10 min (27 atoms, 56 k-points, cell with vacuum) on 16 vCPUs (Intel Xeon), summing to 23 min.", "Together these used 11 vCPU-hours.", "These runs were for 3 cuts of its faces together."]}}